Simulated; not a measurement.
{"formula": "BaRhIn4", "space_group": "Pmma", "property": "plasma frequency and Fermi velocity", "method": {"name": "r²SCAN", "program": "The DFT code and BoltzTraP2 26.3.1", "known_error": "In our tests on 28 metals, its plasma frequencies missed the measured ones by 13% in the median and were mostly too high, most of all in the magnets Fe and FeSn, at 1.7 and 2.6 times the measured."}, "notes": ["BoltzTraP2 interpolated the bands from 2040 irreducible k-points. The sums over the Fermi surface are at 300 K, without spin–orbit coupling. The plasma frequency is Drude's, unscreened. All electrons are taken to have one mean free path λ, which isn't calculated. Correlations that make electrons heavier are left out."], "structure": {"cell": {"a": 8.698, "b": 4.42, "c": 7.994}, "sites": [["Ba", "2e", 0.25, 0, 0.3955], ["Rh", "2e", 0.25, 0, 0.8215], ["In", "2a", 0, 0, 0], ["In", "2f", 0.25, 0.5, 0.0565], ["In", "4j", 0.0691, 0.5, 0.7083]], "relaxed_in": "r²SCAN", "starting_structure": "a calculated one, made by putting other elements into a structure from the Materials Project or the Crystallography Open Database and relaxing it with the learned potential PET-OMat"}, "values": {"plasma_frequency_eV": 3.44, "rms_fermi_velocity_1e5_m_per_s": 6.43, "resistivity_times_mean_free_path_1e-16_ohm_m2": 28.1, "lowest_plasma_frequency_eV": 2.89, "highest_plasma_frequency_eV": 4.05, "resistivity_times_mean_free_path_along_best_axis_1e-16_ohm_m2": 20.9, "resistivity_times_mean_free_path_along_worst_axis_1e-16_ohm_m2": 37.4}, "ground_state": {"method": "r²SCAN", "program": "dft", "energy_above_hull_meV_per_atom": 17, "magnetic_order": "none"}, "notes_on_the_results": {"notes": ["The plasma frequency is 4.05 eV along b, 3.28 along a and 2.89 along c, with a root mean square of 3.44. On their own k-mesh, these sums have 0.28 states per eV and atom at the Fermi level.", "The resistivity times λ is 20.9 × 10⁻¹⁶ Ω m² along b, 31.1 along a and 37.4 along c, with a harmonic mean of 28.1."]}, "run_times": {"this_property": ["r²SCAN single point with band energies, 10 runs (12 atoms, 160 k-points): from 12 s (bands at 60 k-points) to 46 s (bands at 1,020 k-points) on 16 vCPUs (AMD EPYC), summing to 4.5 min.", "BoltzTraP2, band interpolation and Boltzmann transport, 5 runs (12 atoms): from 3 s (7 bands, 60 irreducible k-points) to 28 s (8 bands, 2,040 irreducible k-points) on 4 vCPUs (AMD EPYC), summing to 48 s.", "Together these used 74 vCPU-minutes."]}}